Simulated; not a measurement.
{"formula": "HoAgSe2", "space_group": "P2_12_12_1", "property": "Bader charges", "method": {"name": "r²SCAN, with Bader's analysis of the density", "program": "our DFT code", "known_error": "In our tests on ten compounds of lanthanides with 4f in the core, our DFT code's charge on the lanthanide was 0.03 to 0.08 e higher than VASP's, and no other element's differed by more."}, "notes": ["A Bader charge is not an oxidation state: in a salt it's usually smaller, and in an alloy it also counts how the atoms share the space.", "Our own script averages the atoms' charges, and gives any maximum of the density on a bond between two like atoms of a non-metal or metalloid to those atoms.", "The remaining notes are on the crystal's structure and ground state.", "A real form can lie above another if it is made at high pressure or temperature. DFT can also misrank two forms, as r²SCAN puts rutile above anatase, and hcp Co above bcc.", "Ho is calculated as trivalent, with its 4f electrons held in the core, so their moment and levels are left out. Its PAW file is pslibrary's, regenerated with an added f projector that was set by agreement with VASP.", "r²SCAN puts Cu's and Ag's filled d levels too high, so such a compound's gap is typically 0.6 to 1.1 eV too narrow, and can close."], "structure": {"cell": {"a": 4.21, "b": 6.806, "c": 13.708}, "sites": [["Ag", "4a", 0.0084, 0.2068, 0.1254], ["Ho", "4a", 0.2267, 0.7071, 0.1279], ["Se", "4a", 0.2272, 0.5879, 0.774], ["Se", "4a", 0.2324, 0.9886, 0.9735]], "relaxed_in": "r²SCAN", "starting_structure": "a calculated one from the Materials Project"}, "values": {"mean_charges_e": {"Ag": 0.33, "Ho": 1.9, "Se": -1.12}, "mean_basin_volumes_Å3": {"Ag": 21.6, "Ho": 15.9, "Se": 30.4}}, "ground_state": {"method": "r²SCAN", "program": "our DFT code", "energy_above_hull_meV_per_atom": 8, "magnetic_order_without_4f_moments": "none"}, "notes_on_the_results": {"notes": ["The remaining notes are on the crystal's structure and ground state.", "The crystal lies 8 meV per atom above another structure of this formula, one built by analogy with a form of HoAgTe₂, in space group P-42_1m."]}, "run_times": {"this_property": ["Our DFT code, r²SCAN single point with Bader charges (16 atoms, 96 k-points): 58 s on 4 vCPUs (AMD EPYC)."]}}